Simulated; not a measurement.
{"formula": "Ag2MgGeO4", "space_group": "I-4", "property": "infrared spectrum", "method": {"name": "r²SCAN, from the harmonic vibrations at Γ and the Born charges", "program": "dft", "known_error": "In our tests of r²SCAN on 200 measured infrared and Raman lines of 41 crystals, half of the frequencies were within 1.6% and nine in ten within 7%, soft ones worst, but no intensity was compared with a measurement."}, "notes": ["By symmetry, the optical modes are 3A, seen in Raman spectra alone; and 6B + 6E, seen in both Raman and infrared spectra.", "Only a few kinds of bond are examined in naming a mode's motion, so it may also stretch others.", "The lines are at their harmonic, transverse frequencies. Stability away from Γ wasn't calculated. Intensities are areas, averaged over directions and for a mole of the formula as it's written. A relative one has the largest as 100, and is null where symmetry forbids the line. Brackets give the direction of the field that is absorbed. Only the main shares of the kinetic energy are given.", "The remaining notes are on the crystal's structure and ground state.", "r²SCAN puts Cu's and Ag's filled d levels too high, so such a compound's gap is typically 0.8 to 1.5 eV too narrow, and can close."], "caution": "Some of these results are doubtful; see the notes after them.", "values": {"infrared_active_lines": 12, "strongest_line_cm-1": 475, "its_intensity_km_per_mol": 1141, "total_intensity_km_per_mol": 3879, "highest_polar_longitudinal_frequency_cm-1": 786, "lines": [{"frequency_cm-1": 45, "symmetry": "B (∥ c)", "relative_intensity": 0, "raman_active": true, "kinetic_energy": "Ag 88%"}, {"frequency_cm-1": 50, "symmetry": "E (⊥ c)", "relative_intensity": 0, "raman_active": true, "kinetic_energy": "Ag 88%"}, {"frequency_cm-1": 70, "symmetry": "B (∥ c)", "relative_intensity": 4, "raman_active": true, "kinetic_energy": "Ag 53%, Ge 19%, O 18%"}, {"frequency_cm-1": 134, "symmetry": "E (⊥ c)", "relative_intensity": 10, "raman_active": true, "kinetic_energy": "Ag 43%, Ge 29%, O 19%"}, {"frequency_cm-1": 229, "symmetry": "E (⊥ c)", "relative_intensity": 10, "raman_active": true, "kinetic_energy": "O 81%"}, {"frequency_cm-1": 306, "symmetry": "E (⊥ c)", "relative_intensity": 23, "raman_active": true, "kinetic_energy": "O 41%, Mg 31%, Ge 26%"}, {"frequency_cm-1": 310, "symmetry": "B (∥ c)", "relative_intensity": 45, "raman_active": true, "kinetic_energy": "O 76%, Mg 19%"}, {"frequency_cm-1": 335, "symmetry": "B (∥ c)", "relative_intensity": 1, "raman_active": true, "kinetic_energy": "O 44%, Ge 28%, Mg 26%"}, {"frequency_cm-1": 337, "symmetry": "A", "relative_intensity": null, "raman_active": true, "kinetic_energy": "O 100%"}, {"frequency_cm-1": 403, "symmetry": "A", "relative_intensity": null, "raman_active": true, "kinetic_energy": "O 100%"}, {"frequency_cm-1": 475, "symmetry": "E (⊥ c)", "relative_intensity": 100, "raman_active": true, "kinetic_energy": "O 50%, Mg 39%"}, {"frequency_cm-1": 479, "symmetry": "B (∥ c)", "relative_intensity": 2, "raman_active": true, "kinetic_energy": "O 57%, Mg 35%"}, {"frequency_cm-1": 731, "symmetry": "B (∥ c)", "relative_intensity": 52, "raman_active": true, "kinetic_energy": "O 83%", "motion": "stretches Ge–O"}, {"frequency_cm-1": 737, "symmetry": "E (⊥ c)", "relative_intensity": 93, "raman_active": true, "kinetic_energy": "O 84%", "motion": "stretches Ge–O"}, {"frequency_cm-1": 771, "symmetry": "A", "relative_intensity": null, "raman_active": true, "kinetic_energy": "O 100%", "motion": "stretches Ge–O"}]}, "structure": {"cell": {"a": 5.054, "c": 8.599}, "sites": [["Ag", "2a", 0, 0, 0], ["Ag", "2c", 0, 0.5, 0.25], ["Mg", "2b", 0, 0, 0.5], ["Ge", "2d", 0, 0.5, 0.75], ["O", "8g", 0.1624, 0.2665, 0.6324]], "relaxed_in": "r²SCAN", "starting_structure": "a calculated one from the Alexandria database"}, "ground_state": {"method": "r²SCAN", "program": "dft", "energy_above_hull_meV_per_atom": 42, "magnetic_order": "none"}, "notes_on_the_results": {"notes": ["The second strongest line, at 737 cm⁻¹, is 93% as strong as the strongest, so a small error could make them change places.", "The Born charges, as means over directions and each element's atoms, are 1.31 for Ag, 2.02 for Mg, 3.17 for Ge and −1.95 for O. A line's dipole needn't follow from the mean Born charges, since their principal values run from 0.97 to 1.52 for Ag and from −2.46 to −1.64 for O."]}, "run_times": {"this_property": ["r²SCAN DFPT Γ-point phonons, permittivity and Born charges with their ground state (8 atoms, 6×6×6 k-mesh, further k-points of its own for the field's response): 1.9 min on 4 vCPUs (AMD EPYC 9R45)."]}}